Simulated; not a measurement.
{"formula": "Ti4Ta2Au3C3", "space_group": "C2/c", "property": "electric field gradients and quadrupole couplings", "method": {"name": "r²SCAN", "program": "dft", "known_error": "These runs use's own PAW data, which differ from the ground state's."}, "notes": ["The gradients are for atoms at rest. Vzz is the tensor's principal value of largest size. A coupling is the size of eQVzz/h, for the isotope's tabulated quadrupole moment Q (Stone, IAEA, INDC(NDS)-0833, 2021). A site's number counts its element's sites in the structure's order.", "Spin–orbit coupling is left out, which can move the gradients at and beside Ta and Au. In our tests it moved some heavy elements' by next to nothing, and Bi's in Bi₂Se₃ by over half."], "caution": "Some of these results are doubtful; see the notes after them.", "values": {"sites": {"Ti1": {"Vzz_1e21_V_per_m2": 1.83, "asymmetry": 0.23, "isotope": "49Ti", "quadrupole_coupling_size_MHz": 10.9, "highest_NQR_line_MHz": 2.33}, "Ti2": {"Vzz_1e21_V_per_m2": 1.83, "asymmetry": 0.2, "isotope": "49Ti", "quadrupole_coupling_size_MHz": 10.9, "highest_NQR_line_MHz": 2.33}, "Ta": {"Vzz_1e21_V_per_m2": 9.71, "asymmetry": 0.18, "isotope": "181Ta", "quadrupole_coupling_size_MHz": 744, "highest_NQR_line_MHz": 159}, "Au1": {"Vzz_1e21_V_per_m2": -42.5, "asymmetry": 0.0, "Vzz_axis": "at 38° to its shortest bond (to Ti)", "isotope": "197Au", "quadrupole_coupling_size_MHz": 563, "highest_NQR_line_MHz": 281}, "Au2": {"Vzz_1e21_V_per_m2": -42.8, "asymmetry": 0.01, "Vzz_axis": "at 38° to its shortest bond (to Ti)", "isotope": "197Au", "quadrupole_coupling_size_MHz": 566, "highest_NQR_line_MHz": 283}, "C1": {"Vzz_1e21_V_per_m2": -0.41, "asymmetry": 0.03}, "C2": {"Vzz_1e21_V_per_m2": 0.18, "asymmetry": 0.07}}}, "structure": {"cell": {"a": 9.268, "b": 5.353, "c": 14.022, "beta": 102.72}, "sites": [["Ti", "8f", 0.1117, 0.0811, 0.0853], ["Ti", "8f", 0.2205, 0.0845, 0.4147], ["Ta", "8f", 0.0554, 0.4156, 0.9132], ["Au", "4e", 0, 0.9232, 0.25], ["Au", "8f", 0.1693, 0.4141, 0.2491], ["C", "4c", 0.25, 0.25, 0], ["C", "8f", 0.0835, 0.2497, 0.5]], "relaxed_in": "r²SCAN", "starting_structure": "a calculated one from the Open Quantum Materials Database"}, "ground_state": {"method": "r²SCAN", "program": "dft", "energy_above_hull_meV_per_atom": 51, "magnetic_order": "none"}, "notes_on_the_results": {"notes": ["By Löwdin's projections in the DFT code, Au1's d orbitals hold 9.58 electrons, and dxy + dx²−y² − (dxz + dyz)/2 − dz² is +0.08, with z along the axis of Vzz; Au2's d orbitals hold 9.58 electrons, and dxy + dx²−y² − (dxz + dyz)/2 − dz² is +0.08, with z along the axis of Vzz. These counts move charge from anions to cations, so they compare only between sites with like neighbours, and to about 0.03 electron. A positive imbalance makes Vzz more positive, but uneven p orbitals, which aren't counted, often outweigh it.", "The gradient at Au1 and Au2 is less sure than the known error says. Those of linear gold(I) were 11 to 38% too small, and those of square-planar gold(III) up to 1.9 mm/s off, most of all where the measured one is near zero.", "At Ti1, Ti2, Ta, C1 and C2, a coarser mesh of k-points may change the gradient by up to a quarter, or by 0.04 × 10²¹ V/m² where it is small."]}, "run_times": {"this_property": ["r²SCAN single point with electric field gradients (24 atoms, 576 k-points): 73 s on 16 vCPUs (Intel Xeon).", "r²SCAN single point with electric field gradients on a coarser k-mesh as a check (24 atoms, 300 k-points): 95 s on 4 vCPUs (Intel Xeon).", "r²SCAN single point (24 atoms, 300 k-points): 87 s on 16 vCPUs (Intel Xeon).", "Together these used 49 vCPU-minutes."]}}